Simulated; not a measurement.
{"formula": "Mg2Co", "space_group": "Fddd", "property": "magnetic moments under pressure", "method": {"name": "r²SCAN, from cells of slightly less and more volume with the shape and atoms relaxed, at 0 K", "program": "dft", "known_error": "In our tests of r²SCAN on three strongly magnetic metals, the net moment's fall with pressure was within 12% of the measured one in two of them, but three times too small in YFe₂, and in 29 crystals whose d ln m/d ln V was 1 or more, another meta-GGA found no magnetic order in half, and typically differed by a factor of two in the rest."}, "notes": ["The remaining notes are on the crystal's structure and ground state.", "r²SCAN puts the magnetic metals Cr, Fe and Co too low in energy beside many of their compounds, so one that has been made can seem unstable, most of all where that element is among its competing phases.", "r²SCAN can give a metal moments that are too large, or that the real one lacks, and can choose the wrong order."], "values": {"log_moment_slope_with_log_volume": 0.91, "hydrostatic_bulk_modulus_GPa": 66.4}, "structure": {"origin_choice": 2, "cell": {"a": 5.208, "b": 8.704, "c": 18.083}, "sites": [["Mg", "16f", 0.125, 0.2903, 0.125], ["Mg", "16g", 0.125, 0.125, 0.5395], ["Co", "16g", 0.125, 0.125, 0.2519]], "relaxed_in": "r²SCAN", "starting_structure": "a calculated one from the Open Quantum Materials Database"}, "ground_state": {"method": "r²SCAN", "program": "dft", "energy_above_hull_meV_per_atom": 86, "magnetic_order": "ferromagnetic"}, "notes_on_the_results": {"notes": ["With 2% less and more volume (steps of 0.02 in ln V), and the shape and atoms relaxed, in the same magnetic order, the pressure changes by +1.39 and −1.26 GPa, which is a bulk modulus of 66.4 GPa. Each 1% of volume changes a by 0.36%, b by 0.29% and c by 0.36%.", "The integral of the spin density's size, which is 0.64 μB per atom, changes by −1.74% when squeezed and by +1.91% when stretched, so d ln m/d ln V is 0.91. The net moment changes by −0.006 and +0.012 μB per formula unit."]}, "run_times": {"this_property": ["r²SCAN relaxation in a fixed cell, 6 runs (12 atoms, 448 k-points, spin-polarised): from 23 s (1 step) to 34 s (4 steps) on 16 vCPUs (Intel Xeon), summing to 3.0 min."]}}